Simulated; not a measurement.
{"formula": "Hf3ZrO8", "space_group": "I-42m", "property": "point defect", "of": {"defect": "Ho on Zr's site"}, "method": {"name": "HSE06 supercell at one k-point, with the atoms relaxed from where r²SCAN left them after a search in PBEsol, and corrected for its size, with r²SCAN's changes of energy in a larger supercell of 144 atoms, with the 4f electrons of Ho held in the core, as many as Ho³⁺ has", "program": "VASP 6.6.1, with our DFT code for the band gap and the permittivities, and pydefect 0.10.1 for the correction", "known_error": "This sort of defect wasn't checked systematically, but donors' levels deeper than 0.1 eV were 0.3 eV from measured ones on average, and anion vacancies' 0.5 eV; any level at which the 4f shell of Ho gains or loses an electron is missing, and so is any charge that needs one; those tests had no larger supercell and no relaxation in the hybrid."}, "notes": ["Charges from +1 to −1 were calculated, in a supercell of 60 atoms whose images lie 9.6 Å apart. There, at one mean-value k-point, away from Γ, VASP relaxed eleven defect structures with PBEsol, and then, with r²SCAN, the best at each charge that the defect held. A relaxation stops, often at its first step in the second functional, once it is predicted to gain under 4 meV more in the first or 8 meV in the second, and that gain is counted. One that runs out of steps may have up to 50 meV left. The size correction (after Kumagai and Oba) uses a static permittivity of 17 to 129 by axis.", "The 4f electrons of Ho are held in the core, so any band edge, level or trapping that they would bring is left out.", "This Ho has no valence electron left to give once the defect's charge is −1, so at +1 the further holes are on the host's atoms, some of which may have formed a new bond. Only the nearest neighbours are listed, so longer bonds may be left out.", "The remaining notes are on the crystal's structure and ground state.", "The gap in r²SCAN is typically 20 to 30% too narrow, by our tests."], "caution": "Some of these results are doubtful; see the notes after them.", "structure": {"cell": {"a": 5.067, "c": 10.419}, "sites": [["Hf", "2a", 0, 0, 0], ["Hf", "4d", 0, 0.5, 0.25], ["Zr", "2b", 0, 0, 0.5], ["O", "8i", 0.2487, 0.2487, 0.0985], ["O", "8i", 0.2498, 0.2498, 0.3478]], "relaxed_in": "r²SCAN", "starting_structure": "an ordered model of a disordered alloy, made by putting other elements into a structure from the Materials Project or the Crystallography Open Database and relaxing it with the learned potential PET-OMat"}, "values": {"host_band_gap_eV": 6.17, "stable_charges": [1, -1], "transition_levels": [{"charges": "+1/-1", "above_valence_band_eV": 1.29, "below_conduction_band_eV": 4.88}]}, "ground_state": {"method": "r²SCAN", "program": "our DFT code", "energy_above_hull_meV_per_atom": 43, "magnetic_order": "none"}, "notes_on_the_results": {"notes": ["VASP then relaxed the perfect cell and four of the defect's structures in HSE06, on the same lattice. The perfect cell's atoms hardly moved. The valence-band top is the perfect cell's highest level, moved by r²SCAN's step from its k-point to the true top. The gap of 6.17 eV is HSE06's by our DFT code on r²SCAN's structure, plus the 0.02 eV by which relaxing widened it at the cell's k-point. These values leave out spin–orbit coupling, which hardly changes the ground state's gap.", "With r²SCAN, VASP also relaxed the states that are stable or nearly so in a larger supercell, of 144 atoms whose images lie 11.9 Å apart, and corrected them likewise. That changed their energies by −0.17 eV at +1, −0.02 eV at 0 and +0.01 eV at −1. HSE06 wasn't run in that cell, and its energies at those charges are given the same changes.", "As the Fermi level rises through the gap, the defect's charge goes from +1 to −1. (+1/−1) lies 1.29 eV above the valence-band top and 4.88 eV below the conduction-band bottom. It takes more than one electron at once (negative U), and there the charge 0 lies 0.55 eV higher.", "Counting from the valence-band top, the study from r²SCAN's energies, in HSE06's gap of 6.15 eV on r²SCAN's structure, has (+1/−1) at 1.11 eV.", "At a charge of −1, it has 8 O at 2.22 to 2.42 Å, where Zr had 8 O at 2.07 to 2.39 Å. At a charge of +1, it has 7 O at 2.14 to 2.38 Å, where Zr had 8 O at 2.07 to 2.39 Å (of which 1 O is now 2.65 Å away), and lies 0.3 Å off the site, and one O atom has moved 1.3 Å off its site.", "The defect's own relaxation in HSE06 gained 0.04 eV at +1, 0.03 eV at 0 and 0.00 eV at −1.", "HSE06 often makes so wide a gap too narrow, by a few tenths of an eV or, in the widest, by over 2 eV, so levels may lie further from one edge or both than is given, and one just inside the true gap may be missed."]}, "run_times": {"this_property": ["Our DFT code, HSE06 single point with band energies (12 atoms, 75 k-points, bands at 6 k-points): 74 s on 16 vCPUs (AMD EPYC).", "Our DFT code, r²SCAN single point with band energies (12 atoms, 147 k-points, bands at 4 k-points): 9 s on 4 vCPUs (AMD EPYC).", "Our DFT code, r²SCAN DFPT Γ-point phonons, permittivity and Born charges with their ground state (12 atoms, 75 k-points, further k-points of its own for the field's response): 20 s on 16 vCPUs (AMD EPYC).", "pydefect, finite-size charge corrections, 21 runs: 2 to 6 s each on 4 vCPUs, summing to 54 s.", "Its runs, timed or not, include those on the perfect crystal, and the semilocal search for the defect's structures."]}}